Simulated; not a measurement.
{"material": "amorphous Ge₀.₇Si₀.₃O₂ on 4H-SiC", "family": "amorphous insulators on GaN and silicon carbide", "design": {"channel": "4H-SiC", "host": "Ge", "guest": "Si", "share": 0.3, "nitrogen": 0}, "what": "one periodic stack of amorphous Ge₀.₇Si₀.₃O₂ and 4H-SiC(0001), with two interfaces", "formula": "C120Ge25H24O84Si131", "method": "Quenched from the melt with the learned potential PET-MAD, and partly relaxed in r²SCAN with the channel's inner planes held. The barriers use this stack's line-up, HSE06 edges for the channel, and dielectric-dependent PBE0 edges for the vibrating glass. The channel is two mirrored halves, whose backs are capped with hydrogen and face each other across a gap.", "check_against_measurements": {"summary": "Barriers for holes were compared with 18 photoemission values from three groups, mostly of simple oxides on GaN. A change of insulator within one group's values was 0.63 eV off, against 1.03 eV for predicting no change, but among the metal oxides alone it was hardly better than predicting no change. Barriers for electrons failed the same check (1.6 eV off, no better than no change), and oxynitrides, the interface's own dipole and the other properties are unchecked.", "properties": {"barrier for holes": {"bar": "missed, with an error in a change of 0.63 eV, where 0.5 was allowed and predicting no change gives 1.03", "least_change_taken_as_resolved": "0.65 eV"}}, "failed": {"barrier for electrons": "an error in a change of 1.63 eV, against a bar of 0.50 and 1.60 for predicting no change"}}, "known_limit": "Against 12 measured cases on GaN and SiC, ten of this method's conduction edges were within about 0.8 eV, as often high as low. MgO's was about 3 eV too low, and that of an oxide of Al and Ti 1.5 eV too high. So a change in the barrier for electrons between insulators was no better than predicting none.", "caveats": ["By our own rule, a cell is partly crystallised if its cations' strongest Bragg peak is over half a perfect crystal's. Glassy ones have 0.15 to 0.4 of it, and some lie between.", "The hybrid's gaps of these glasses can miss those of real films by about 2 eV either way. Silica's is 9.9 eV against a measured 8.9 (Afanas'ev and Stesmans, 2000), and MgO's barriers on GaN are 2.3 eV for holes and 0.1 for electrons, against a measured 1.2 and 2.8 (Supardan and colleagues, 2019)."], "quench_ps": 13.8, "partly_crystallised": false, "strongest_bragg_peak_of_the_cations": 0.257, "barriers_ev": {"electrons": 0.511, "holes": 3.798}, "r2scan_gap_at_one_k_point_ev": 0.088, "largest_force_left_ev_angstrom": 0.078, "structure_from_learned_potential": {"lattice_angstrom": [[9.228, 5.328, 0.0], [-9.228, 5.328, 0.0], [0.0, 0.0, 47.912]], "sites_fractional": [["Si", 0.0023, 0.4937, 0.5719], ["Si", 0.162, 0.8256, 0.5722], ["Si", 0.0064, 0.0048, 0.5741], ["Si", 0.1724, 0.3363, 0.5695], ["Si", 0.3344, 0.6679, 0.571], ["Si", 0.3428, 0.1714, 0.5735], ["Si", 0.5006, 0.5033, 0.5695], ["Si", 0.6697, 0.8362, 0.5714], ["Si", 0.5016, 0.9978, 0.5711], ["Si", 0.6682, 0.3301, 0.5707], ["Si", 0.8246, 0.6604, 0.574], ["Si", 0.8369, 0.1676, 0.5709], ["C", 0.1656, 0.6632, 0.5584], ["C", 0.3318, 0.998, 0.5601], ["C", 0.1733, 0.1672, 0.5596], ["C", 0.3353, 0.5031, 0.5574], ["C", 0.5019, 0.8328, 0.5582], ["C", 0.5034, 0.3352, 0.5582], ["C", 0.6685, 0.6692, 0.558], ["C", 0.8387, 0.0016, 0.5592], ["C", 0.6684, 0.1643, 0.5581], ["C", 0.8363, 0.4997, 0.5601], ["C", 0.9962, 0.8311, 0.5613], ["C", 0.0022, 0.3316, 0.5573], ["Si", 0.1662, 0.6658, 0.5193], ["Si", 0.3326, 0.9997, 0.52], ["Si", 0.1678, 0.1661, 0.5198], ["Si", 0.3335, 0.5008, 0.5187], ["Si", 0.5003, 0.8331, 0.5191], ["Si", 0.5001, 0.3332, 0.5191], ["Si", 0.6675, 0.6675, 0.5191], ["Si", 0.8347, 0.0003, 0.5196], ["Si", 0.667, 0.1661, 0.5191], ["Si", 0.8341, 0.5005, 0.5199], ["Si", 0.9986, 0.8328, 0.5204], ["Si", 0.0001, 0.3332, 0.5187], ["C", 0.1667, 0.5, 0.5064], ["C", 0.3333, 0.8333, 0.5064], ["C", 0.1667, 1.0, 0.5064], ["C", 0.3333, 0.3333, 0.5064], ["C", 0.5, 0.6667, 0.5064], ["C", 0.5, 0.1667, 0.5064], ["C", 0.6667, 0.5, 0.5064], ["C", 0.8333, 0.8333, 0.5064], ["C", 0.6667, 1.0, 0.5064], ["C", 0.8333, 0.3333, 0.5064], ["C", 0.0, 0.6667, 0.5064], ["C", 0.0, 0.1667, 0.5064], ["Si", 0.1667, 0.5, 0.4669], ["Si", 0.3333, 0.8333, 0.4669], ["Si", 0.1667, 1.0, 0.4669], ["Si", 0.3333, 0.3333, 0.4669], ["Si", 0.5, 0.6667, 0.4669], ["Si", 0.5, 0.1667, 0.4669], ["Si", 0.6667, 0.5, 0.4669], ["Si", 0.8333, 0.8333, 0.4669], ["Si", 0.6667, 1.0, 0.4669], ["Si", 0.8333, 0.3333, 0.4669], ["Si", 0.0, 0.6667, 0.4669], ["Si", 0.0, 0.1667, 0.4669], ["C", 0.1667, 0.6667, 0.4537], ["C", 0.3333, 0.0, 0.4537], ["C", 0.1667, 0.1667, 0.4537], ["C", 0.3333, 0.5, 0.4537], ["C", 0.5, 0.8333, 0.4537], ["C", 0.5, 0.3333, 0.4537], ["C", 0.6667, 0.6667, 0.4537], ["C", 0.8333, 0.0, 0.4537], ["C", 0.6667, 0.1667, 0.4537], ["C", 0.8333, 0.5, 0.4537], ["C", 0.0, 0.8333, 0.4537], ["C", 0.0, 0.3333, 0.4537], ["Si", 0.1667, 0.6667, 0.4143], ["Si", 0.3333, 0.0, 0.4143], ["Si", 0.1667, 0.1667, 0.4143], ["Si", 0.3333, 0.5, 0.4143], ["Si", 0.5, 0.8333, 0.4143], ["Si", 0.5, 0.3333, 0.4143], ["Si", 0.6667, 0.6667, 0.4143], ["Si", 0.8333, 0.0, 0.4143], ["Si", 0.6667, 0.1667, 0.4143], ["Si", 0.8333, 0.5, 0.4143], ["Si", 0.0, 0.8333, 0.4143], ["Si", 0.0, 0.3333, 0.4143], ["C", 1.0, 0.5, 0.4013], ["C", 0.1667, 0.8333, 0.4013], ["C", 0.0, 0.0, 0.4013], ["C", 0.1667, 0.3333, 0.4013], ["C", 0.3333, 0.6667, 0.4013], ["C", 0.3333, 0.1667, 0.4013], ["C", 0.5, 0.5, 0.4013], ["C", 0.6667, 0.8333, 0.4013], ["C", 0.5, 1.0, 0.4013], ["C", 0.6667, 0.3333, 0.4013], ["C", 0.8333, 0.6667, 0.4013], ["C", 0.8333, 0.1667, 0.4013], ["Si", 1.0, 0.5, 0.3618], ["Si", 0.1667, 0.8333, 0.3618], ["Si", 0.0, 0.0, 0.3618], ["Si", 0.1667, 0.3333, 0.3618], ["Si", 0.3333, 0.6667, 0.3618], ["Si", 0.3333, 0.1667, 0.3618], ["Si", 0.5, 0.5, 0.3618], ["Si", 0.6667, 0.8333, 0.3618], ["Si", 0.5, 1.0, 0.3618], ["Si", 0.6667, 0.3333, 0.3618], ["Si", 0.8333, 0.6667, 0.3618], ["Si", 0.8333, 0.1667, 0.3618], ["C", 0.1667, 0.6667, 0.3486], ["C", 0.3333, 0.0, 0.3486], ["C", 0.1667, 0.1667, 0.3486], ["C", 0.3333, 0.5, 0.3486], ["C", 0.5, 0.8333, 0.3486], ["C", 0.5, 0.3333, 0.3486], ["C", 0.6667, 0.6667, 0.3486], ["C", 0.8333, 0.0, 0.3486], ["C", 0.6667, 0.1667, 0.3486], ["C", 0.8333, 0.5, 0.3486], ["C", 0.0, 0.8333, 0.3486], ["C", 0.0, 0.3333, 0.3486], ["H", 0.1667, 0.6667, 0.3263], ["H", 0.3333, 0.0, 0.3263], ["H", 0.1667, 0.1667, 0.3263], ["H", 0.3333, 0.5, 0.3263], ["H", 0.5, 0.8333, 0.3263], ["H", 0.5, 0.3333, 0.3263], ["H", 0.6667, 0.6667, 0.3263], ["H", 0.8333, 0.0, 0.3263], ["H", 0.6667, 0.1667, 0.3263], ["H", 0.8333, 0.5, 0.3263], ["H", 0.0, 0.8333, 0.3263], ["H", 0.0, 0.3333, 0.3263], ["Si", 0.0034, 0.5094, 0.9995], ["Si", 0.1687, 0.84, 0.0007], ["Si", 0.9918, 0.0015, 0.9976], ["Si", 0.1669, 0.3402, 0.0003], ["Si", 0.3292, 0.6715, 0.0015], ["Si", 0.3316, 0.1773, 0.9968], ["Si", 0.4989, 0.5103, 0.9991], ["Si", 0.6626, 0.8352, 0.0012], ["Si", 0.5063, 0.0072, 0.9988], ["Si", 0.6685, 0.3313, 0.9983], ["Si", 0.8251, 0.6605, 0.9991], ["Si", 0.8373, 0.1757, 0.002], ["C", 0.1657, 0.6729, 0.0148], ["C", 0.3368, 0.0107, 0.0111], ["C", 0.1627, 0.1682, 0.0117], ["C", 0.3328, 0.5051, 0.0137], ["C", 0.4972, 0.8371, 0.0135], ["C", 0.5008, 0.3402, 0.0106], ["C", 0.6655, 0.6697, 0.0137], ["C", 0.8311, 0.0029, 0.0132], ["C", 0.6675, 0.1691, 0.0144], ["C", 0.8331, 0.5, 0.0127], ["C", 0.9956, 0.8347, 0.011], ["C", 0.0041, 0.3427, 0.0136], ["Si", 0.1663, 0.6674, 0.0532], ["Si", 0.3346, 0.0029, 0.0516], ["Si", 0.1659, 0.1664, 0.0517], ["Si", 0.3334, 0.5008, 0.0527], ["Si", 0.4995, 0.8343, 0.0526], ["Si", 0.5001, 0.3344, 0.0513], ["Si", 0.6662, 0.6665, 0.0526], ["Si", 0.8332, 0.0003, 0.0525], ["Si", 0.6664, 0.1669, 0.0528], ["Si", 0.8333, 0.4996, 0.0521], ["Si", 0.9987, 0.8334, 0.0516], ["Si", 0.001, 0.3356, 0.0527], ["C", 0.1667, 0.5, 0.0656], ["C", 0.3333, 0.8333, 0.0656], ["C", 0.1667, 1.0, 0.0656], ["C", 0.3333, 0.3333, 0.0656], ["C", 0.5, 0.6667, 0.0656], ["C", 0.5, 0.1667, 0.0656], ["C", 0.6667, 0.5, 0.0656], ["C", 0.8333, 0.8333, 0.0656], ["C", 0.6667, 1.0, 0.0656], ["C", 0.8333, 0.3333, 0.0656], ["C", 0.0, 0.6667, 0.0656], ["C", 0.0, 0.1667, 0.0656], ["Si", 0.1667, 0.5, 0.1051], ["Si", 0.3333, 0.8333, 0.1051], ["Si", 0.1667, 1.0, 0.1051], ["Si", 0.3333, 0.3333, 0.1051], ["Si", 0.5, 0.6667, 0.1051], ["Si", 0.5, 0.1667, 0.1051], ["Si", 0.6667, 0.5, 0.1051], ["Si", 0.8333, 0.8333, 0.1051], ["Si", 0.6667, 1.0, 0.1051], ["Si", 0.8333, 0.3333, 0.1051], ["Si", 0.0, 0.6667, 0.1051], ["Si", 0.0, 0.1667, 0.1051], ["C", 0.1667, 0.6667, 0.1183], ["C", 0.3333, 0.0, 0.1183], ["C", 0.1667, 0.1667, 0.1183], ["C", 0.3333, 0.5, 0.1183], ["C", 0.5, 0.8333, 0.1183], ["C", 0.5, 0.3333, 0.1183], ["C", 0.6667, 0.6667, 0.1183], ["C", 0.8333, 0.0, 0.1183], ["C", 0.6667, 0.1667, 0.1183], ["C", 0.8333, 0.5, 0.1183], ["C", 0.0, 0.8333, 0.1183], ["C", 0.0, 0.3333, 0.1183], ["Si", 0.1667, 0.6667, 0.1577], ["Si", 0.3333, 0.0, 0.1577], ["Si", 0.1667, 0.1667, 0.1577], ["Si", 0.3333, 0.5, 0.1577], ["Si", 0.5, 0.8333, 0.1577], ["Si", 0.5, 0.3333, 0.1577], ["Si", 0.6667, 0.6667, 0.1577], ["Si", 0.8333, 0.0, 0.1577], ["Si", 0.6667, 0.1667, 0.1577], ["Si", 0.8333, 0.5, 0.1577], ["Si", 0.0, 0.8333, 0.1577], ["Si", 0.0, 0.3333, 0.1577], ["C", 1.0, 0.5, 0.1707], ["C", 0.1667, 0.8333, 0.1707], ["C", 0.0, 0.0, 0.1707], ["C", 0.1667, 0.3333, 0.1707], ["C", 0.3333, 0.6667, 0.1707], ["C", 0.3333, 0.1667, 0.1707], ["C", 0.5, 0.5, 0.1707], ["C", 0.6667, 0.8333, 0.1707], ["C", 0.5, 1.0, 0.1707], ["C", 0.6667, 0.3333, 0.1707], ["C", 0.8333, 0.6667, 0.1707], ["C", 0.8333, 0.1667, 0.1707], ["Si", 1.0, 0.5, 0.2102], ["Si", 0.1667, 0.8333, 0.2102], ["Si", 0.0, 0.0, 0.2102], ["Si", 0.1667, 0.3333, 0.2102], ["Si", 0.3333, 0.6667, 0.2102], ["Si", 0.3333, 0.1667, 0.2102], ["Si", 0.5, 0.5, 0.2102], ["Si", 0.6667, 0.8333, 0.2102], ["Si", 0.5, 1.0, 0.2102], ["Si", 0.6667, 0.3333, 0.2102], ["Si", 0.8333, 0.6667, 0.2102], ["Si", 0.8333, 0.1667, 0.2102], ["C", 0.1667, 0.6667, 0.2234], ["C", 0.3333, 0.0, 0.2234], ["C", 0.1667, 0.1667, 0.2234], ["C", 0.3333, 0.5, 0.2234], ["C", 0.5, 0.8333, 0.2234], ["C", 0.5, 0.3333, 0.2234], ["C", 0.6667, 0.6667, 0.2234], ["C", 0.8333, 0.0, 0.2234], ["C", 0.6667, 0.1667, 0.2234], ["C", 0.8333, 0.5, 0.2234], ["C", 0.0, 0.8333, 0.2234], ["C", 0.0, 0.3333, 0.2234], ["H", 0.1667, 0.6667, 0.2457], ["H", 0.3333, 0.0, 0.2457], ["H", 0.1667, 0.1667, 0.2457], ["H", 0.3333, 0.5, 0.2457], ["H", 0.5, 0.8333, 0.2457], ["H", 0.5, 0.3333, 0.2457], ["H", 0.6667, 0.6667, 0.2457], ["H", 0.8333, 0.0, 0.2457], ["H", 0.6667, 0.1667, 0.2457], ["H", 0.8333, 0.5, 0.2457], ["H", 0.0, 0.8333, 0.2457], ["H", 0.0, 0.3333, 0.2457], ["O", 0.2595, 0.4513, 0.7431], ["Si", 0.5281, 0.2653, 0.6266], ["Si", 0.9591, 0.5603, 0.8582], ["O", 0.5667, 0.4574, 0.7812], ["Ge", 0.1855, 0.3619, 0.7115], ["O", 0.5067, 0.9965, 0.6046], ["O", 0.3723, 0.6772, 0.8119], ["O", 0.9226, 0.9621, 0.8986], ["O", 0.7497, 0.4974, 0.9066], ["O", 0.3578, 0.7003, 0.7001], ["O", 0.1775, 0.3474, 0.6033], ["Ge", 0.2189, 0.713, 0.6266], ["O", 0.0295, 0.1818, 0.8607], ["O", 0.2976, 0.4819, 0.8566], ["Si", 0.4551, 0.0687, 0.7882], ["Ge", 0.1013, 0.8066, 0.9038], ["Ge", 0.0992, 0.9099, 0.6922], ["O", 0.6247, 0.6799, 0.6472], ["O", 0.0269, 0.5964, 0.8264], ["Si", 0.9763, 0.4651, 0.8048], ["O", 0.9277, 0.8578, 0.7059], ["O", 0.6524, 0.8257, 0.9675], ["O", 0.6044, 0.9231, 0.6535], ["O", 0.9186, 0.3111, 0.8202], ["O", 0.1439, 0.5781, 0.6519], ["Ge", 0.4942, 0.9848, 0.6409], ["O", 0.8484, 0.935, 0.6502], ["O", 0.3123, 0.6741, 0.9672], ["O", 0.3646, 0.4204, 0.9165], ["O", 0.3533, 0.2494, 0.7512], ["O", 0.9748, 0.9971, 0.9635], ["Si", 0.642, 0.1601, 0.8883], ["O", 0.5628, 0.1606, 0.7627], ["Ge", 0.6115, 0.1472, 0.7288], ["O", 0.1873, 0.719, 0.9203], ["O", 0.7186, 0.2409, 0.9168], ["O", 0.5473, 0.485, 0.8698], ["O", 0.9689, 0.7706, 0.9287], ["O", 0.1411, 0.7932, 0.606], ["O", 0.6738, 0.3052, 0.9654], ["Ge", 0.7917, 0.6351, 0.9304], ["O", 0.1017, 0.1855, 0.9213], ["Si", 0.6269, 0.5643, 0.6261], ["Ge", 0.9269, 0.2633, 0.8562], ["Ge", 0.9098, 0.0301, 0.9316], ["O", 0.3174, 0.9084, 0.7782], ["O", 0.1853, 0.9859, 0.8941], ["O", 0.308, 0.7483, 0.8692], ["O", 0.8005, 0.2224, 0.7293], ["Si", 0.0119, 0.048, 0.6419], ["O", 0.7811, 0.6165, 0.9667], ["O", 0.4424, 0.7277, 0.9213], ["O", 0.0254, 0.0239, 0.6082], ["Si", 0.6867, 0.848, 0.639], ["O", 0.9869, 0.4359, 0.8718], ["O", 0.6755, 0.8475, 0.6051], ["O", 0.6601, 0.3145, 0.6043], ["Ge", 0.0194, 0.3155, 0.6204], ["O", 0.5758, 0.4153, 0.6431], ["O", 0.0993, 0.7432, 0.6919], ["O", 0.0074, 0.2201, 0.771], ["O", 0.1725, 0.3529, 0.9662], ["Ge", 0.1827, 0.6372, 0.6875], ["O", 0.5556, 0.7759, 0.8642], ["Ge", 0.7481, 0.5461, 0.7762], ["Ge", 0.1714, 0.383, 0.775], ["O", 0.0305, 0.5431, 0.9654], ["O", 0.2934, 0.3563, 0.7951], ["O", 0.7478, 0.1468, 0.8657], ["O", 0.6738, 0.6946, 0.9202], ["O", 0.3316, 0.6774, 0.6052], ["O", 0.528, 0.1559, 0.6502], ["O", 0.8543, 0.1805, 0.6052], ["Ge", 0.5466, 0.6887, 0.9436], ["O", 0.1001, 0.4541, 0.6982], ["O", 0.8085, 0.9639, 0.7479], ["O", 0.546, 0.2464, 0.71], ["O", 0.8505, 0.4696, 0.7837], ["O", 0.749, 0.0289, 0.9285], ["O", 0.4818, 0.5276, 0.9649], ["Ge", 0.2591, 0.2969, 0.9427], ["O", 0.582, 0.2612, 0.8754], ["O", 0.5411, 0.9759, 0.714], ["O", 0.0368, 0.1839, 0.7143], ["O", 0.4106, 0.1827, 0.8008], ["Ge", 0.497, 0.7998, 0.7239], ["O", 0.1817, 0.8308, 0.9671], ["Si", 0.1769, 0.6882, 0.9534], ["O", 0.112, 0.0027, 0.6603], ["Ge", 0.3692, 0.2176, 0.7161], ["O", 0.7806, 0.6335, 0.6078], ["O", 0.323, 0.1985, 0.9622], ["O", 0.0119, 0.4742, 0.6066], ["Ge", 0.4693, 0.8264, 0.8908], ["O", 0.5369, 0.9966, 0.8058], ["Ge", 0.3655, 0.4, 0.8793], ["Si", 0.664, 0.4359, 0.8772], ["O", 0.5329, 0.0158, 0.9649], ["O", 0.2756, 0.2181, 0.8724], ["O", 0.3193, 0.8575, 0.6501], ["Ge", 0.6972, 0.1558, 0.9488], ["O", 0.8542, 0.1969, 0.9686], ["O", 0.0209, 0.7099, 0.8738], ["O", 0.6234, 0.7437, 0.7148], ["O", 0.2509, 0.0317, 0.711], ["Ge", 0.9085, 0.1493, 0.7406], ["Ge", 0.4178, 0.8226, 0.7901], ["Ge", 0.7936, 0.8129, 0.7306], ["O", 0.813, 0.691, 0.7541], ["Ge", 0.1002, 0.0973, 0.8864], ["O", 0.32, 0.3287, 0.6967], ["Ge", 0.3831, 0.6658, 0.8485], ["Si", 0.4046, 0.3087, 0.7825], ["O", 0.1133, 0.5031, 0.7846], ["O", 0.4701, 0.7678, 0.7597], ["O", 0.7863, 0.4974, 0.8525], ["O", 0.4989, 0.5155, 0.6031], ["O", 0.3777, 0.1917, 0.6076], ["O", 0.5069, 0.0015, 0.8953], ["O", 0.0372, 0.2138, 0.648]]}, "structure_after_r2scan": {"lattice_angstrom": [[9.228, 5.328, 0.0], [-9.228, 5.328, 0.0], [0.0, 0.0, 47.912]], "sites_fractional": [["Si", 0.0036, 0.4989, 0.5706], ["Si", 0.1622, 0.8257, 0.5721], ["Si", 0.0029, 0.0003, 0.5742], ["Si", 0.1715, 0.3362, 0.5704], ["Si", 0.335, 0.6658, 0.5701], ["Si", 0.3395, 0.1691, 0.5732], ["Si", 0.4994, 0.5009, 0.5699], ["Si", 0.6679, 0.8348, 0.5717], ["Si", 0.4987, 0.9943, 0.5713], ["Si", 0.665, 0.3258, 0.5716], ["Si", 0.8226, 0.6573, 0.5742], ["Si", 0.8414, 0.1725, 0.5733], ["C", 0.1674, 0.6653, 0.5575], ["C", 0.3312, 0.9976, 0.5599], ["C", 0.1699, 0.1656, 0.5602], ["C", 0.3348, 0.5002, 0.5573], ["C", 0.5017, 0.8317, 0.558], ["C", 0.5023, 0.3334, 0.5584], ["C", 0.6673, 0.6679, 0.5585], ["C", 0.8376, 0.0027, 0.5605], ["C", 0.669, 0.1624, 0.5593], ["C", 0.8329, 0.4967, 0.5602], ["C", 0.9947, 0.8287, 0.5613], ["C", 0.0028, 0.3335, 0.5579], ["Si", 0.1668, 0.6664, 0.5188], ["Si", 0.3325, 0.9996, 0.5199], ["Si", 0.1673, 0.166, 0.52], ["Si", 0.3335, 0.5002, 0.5186], ["Si", 0.5004, 0.833, 0.519], ["Si", 0.5002, 0.333, 0.5193], ["Si", 0.6673, 0.6673, 0.5193], ["Si", 0.8344, 0.0009, 0.5201], ["Si", 0.6676, 0.1656, 0.5196], ["Si", 0.8331, 0.4997, 0.5199], ["Si", 0.9982, 0.8322, 0.5204], ["Si", 0.0001, 0.3331, 0.519], ["C", 0.1667, 0.5, 0.5064], ["C", 0.3333, 0.8333, 0.5064], ["C", 0.1667, 1.0, 0.5064], ["C", 0.3333, 0.3333, 0.5064], ["C", 0.5, 0.6667, 0.5064], ["C", 0.5, 0.1667, 0.5064], ["C", 0.6667, 0.5, 0.5064], ["C", 0.8333, 0.8333, 0.5064], ["C", 0.6667, 1.0, 0.5064], ["C", 0.8333, 0.3333, 0.5064], ["C", 0.0, 0.6667, 0.5064], ["C", 0.0, 0.1667, 0.5064], ["Si", 0.1667, 0.5, 0.4669], ["Si", 0.3333, 0.8333, 0.4669], ["Si", 0.1667, 1.0, 0.4669], ["Si", 0.3333, 0.3333, 0.4669], ["Si", 0.5, 0.6667, 0.4669], ["Si", 0.5, 0.1667, 0.4669], ["Si", 0.6667, 0.5, 0.4669], ["Si", 0.8333, 0.8333, 0.4669], ["Si", 0.6667, 1.0, 0.4669], ["Si", 0.8333, 0.3333, 0.4669], ["Si", 0.0, 0.6667, 0.4669], ["Si", 0.0, 0.1667, 0.4669], ["C", 0.1667, 0.6667, 0.4537], ["C", 0.3333, 0.0, 0.4537], ["C", 0.1667, 0.1667, 0.4537], ["C", 0.3333, 0.5, 0.4537], ["C", 0.5, 0.8333, 0.4537], ["C", 0.5, 0.3333, 0.4537], ["C", 0.6667, 0.6667, 0.4537], ["C", 0.8333, 0.0, 0.4537], ["C", 0.6667, 0.1667, 0.4537], ["C", 0.8333, 0.5, 0.4537], ["C", 0.0, 0.8333, 0.4537], ["C", 0.0, 0.3333, 0.4537], ["Si", 0.1667, 0.6667, 0.4143], ["Si", 0.3333, 0.0, 0.4143], ["Si", 0.1667, 0.1667, 0.4143], ["Si", 0.3333, 0.5, 0.4143], ["Si", 0.5, 0.8333, 0.4143], ["Si", 0.5, 0.3333, 0.4143], ["Si", 0.6667, 0.6667, 0.4143], ["Si", 0.8333, 0.0, 0.4143], ["Si", 0.6667, 0.1667, 0.4143], ["Si", 0.8333, 0.5, 0.4143], ["Si", 0.0, 0.8333, 0.4143], ["Si", 0.0, 0.3333, 0.4143], ["C", 1.0, 0.5, 0.4013], ["C", 0.1667, 0.8333, 0.4013], ["C", 0.0, 0.0, 0.4013], ["C", 0.1667, 0.3333, 0.4013], ["C", 0.3333, 0.6667, 0.4013], ["C", 0.3333, 0.1667, 0.4013], ["C", 0.5, 0.5, 0.4013], ["C", 0.6667, 0.8333, 0.4013], ["C", 0.5, 1.0, 0.4013], ["C", 0.6667, 0.3333, 0.4013], ["C", 0.8333, 0.6667, 0.4013], ["C", 0.8333, 0.1667, 0.4013], ["Si", 1.0, 0.5, 0.3618], ["Si", 0.1667, 0.8333, 0.3618], ["Si", 0.0, 0.0, 0.3618], ["Si", 0.1667, 0.3333, 0.3618], ["Si", 0.3333, 0.6667, 0.3618], ["Si", 0.3333, 0.1667, 0.3618], ["Si", 0.5, 0.5, 0.3618], ["Si", 0.6667, 0.8333, 0.3618], ["Si", 0.5, 1.0, 0.3618], ["Si", 0.6667, 0.3333, 0.3618], ["Si", 0.8333, 0.6667, 0.3618], ["Si", 0.8333, 0.1667, 0.3618], ["C", 0.1667, 0.6667, 0.3486], ["C", 0.3333, 0.0, 0.3486], ["C", 0.1667, 0.1667, 0.3486], ["C", 0.3333, 0.5, 0.3486], ["C", 0.5, 0.8333, 0.3486], ["C", 0.5, 0.3333, 0.3486], ["C", 0.6667, 0.6667, 0.3486], ["C", 0.8333, 0.0, 0.3486], ["C", 0.6667, 0.1667, 0.3486], ["C", 0.8333, 0.5, 0.3486], ["C", 0.0, 0.8333, 0.3486], ["C", 0.0, 0.3333, 0.3486], ["H", 0.1667, 0.6667, 0.3263], ["H", 0.3333, 0.0, 0.3263], ["H", 0.1667, 0.1667, 0.3263], ["H", 0.3333, 0.5, 0.3263], ["H", 0.5, 0.8333, 0.3263], ["H", 0.5, 0.3333, 0.3263], ["H", 0.6667, 0.6667, 0.3263], ["H", 0.8333, 0.0, 0.3263], ["H", 0.6667, 0.1667, 0.3263], ["H", 0.8333, 0.5, 0.3263], ["H", 0.0, 0.8333, 0.3263], ["H", 0.0, 0.3333, 0.3263], ["Si", 0.0027, 0.5058, 0.9999], ["Si", 0.1675, 0.8361, 0.0005], ["Si", 0.9914, 0.9975, 0.9984], ["Si", 0.1661, 0.3363, 0.0005], ["Si", 0.3287, 0.6685, 0.0017], ["Si", 0.3304, 0.1723, 0.9975], ["Si", 0.4981, 0.5063, 0.9996], ["Si", 0.6619, 0.8317, 0.0011], ["Si", 0.5051, 0.0035, 0.9992], ["Si", 0.6678, 0.3288, 0.9984], ["Si", 0.8246, 0.6577, 0.9991], ["Si", 0.8366, 0.1728, 0.0022], ["C", 0.1651, 0.67, 0.0149], ["C", 0.3353, 0.0063, 0.0112], ["C", 0.1619, 0.165, 0.012], ["C", 0.3316, 0.5019, 0.0137], ["C", 0.4968, 0.8339, 0.0135], ["C", 0.5001, 0.3366, 0.0108], ["C", 0.6652, 0.667, 0.0137], ["C", 0.8301, 0.0001, 0.0131], ["C", 0.6667, 0.1665, 0.0144], ["C", 0.8323, 0.4973, 0.0127], ["C", 0.9953, 0.8313, 0.0111], ["C", 0.0034, 0.3394, 0.0136], ["Si", 0.1662, 0.667, 0.0531], ["Si", 0.3343, 0.0019, 0.0516], ["Si", 0.1657, 0.1659, 0.0519], ["Si", 0.3331, 0.5004, 0.0527], ["Si", 0.4995, 0.8338, 0.0526], ["Si", 0.5003, 0.334, 0.0514], ["Si", 0.6664, 0.6663, 0.0526], ["Si", 0.8328, 0.9998, 0.0525], ["Si", 0.6664, 0.1666, 0.0528], ["Si", 0.8333, 0.4992, 0.0521], ["Si", 0.9987, 0.8327, 0.0517], ["Si", 0.0011, 0.3352, 0.0527], ["C", 0.1667, 0.5, 0.0656], ["C", 0.3333, 0.8333, 0.0656], ["C", 0.1667, 1.0, 0.0656], ["C", 0.3333, 0.3333, 0.0656], ["C", 0.5, 0.6667, 0.0656], ["C", 0.5, 0.1667, 0.0656], ["C", 0.6667, 0.5, 0.0656], ["C", 0.8333, 0.8333, 0.0656], ["C", 0.6667, 1.0, 0.0656], ["C", 0.8333, 0.3333, 0.0656], ["C", 0.0, 0.6667, 0.0656], ["C", 0.0, 0.1667, 0.0656], ["Si", 0.1667, 0.5, 0.1051], ["Si", 0.3333, 0.8333, 0.1051], ["Si", 0.1667, 1.0, 0.1051], ["Si", 0.3333, 0.3333, 0.1051], ["Si", 0.5, 0.6667, 0.1051], ["Si", 0.5, 0.1667, 0.1051], ["Si", 0.6667, 0.5, 0.1051], ["Si", 0.8333, 0.8333, 0.1051], ["Si", 0.6667, 1.0, 0.1051], ["Si", 0.8333, 0.3333, 0.1051], ["Si", 0.0, 0.6667, 0.1051], ["Si", 0.0, 0.1667, 0.1051], ["C", 0.1667, 0.6667, 0.1183], ["C", 0.3333, 0.0, 0.1183], ["C", 0.1667, 0.1667, 0.1183], ["C", 0.3333, 0.5, 0.1183], ["C", 0.5, 0.8333, 0.1183], ["C", 0.5, 0.3333, 0.1183], ["C", 0.6667, 0.6667, 0.1183], ["C", 0.8333, 0.0, 0.1183], ["C", 0.6667, 0.1667, 0.1183], ["C", 0.8333, 0.5, 0.1183], ["C", 0.0, 0.8333, 0.1183], ["C", 0.0, 0.3333, 0.1183], ["Si", 0.1667, 0.6667, 0.1577], ["Si", 0.3333, 0.0, 0.1577], ["Si", 0.1667, 0.1667, 0.1577], ["Si", 0.3333, 0.5, 0.1577], ["Si", 0.5, 0.8333, 0.1577], ["Si", 0.5, 0.3333, 0.1577], ["Si", 0.6667, 0.6667, 0.1577], ["Si", 0.8333, 0.0, 0.1577], ["Si", 0.6667, 0.1667, 0.1577], ["Si", 0.8333, 0.5, 0.1577], ["Si", 0.0, 0.8333, 0.1577], ["Si", 0.0, 0.3333, 0.1577], ["C", 1.0, 0.5, 0.1707], ["C", 0.1667, 0.8333, 0.1707], ["C", 0.0, 0.0, 0.1707], ["C", 0.1667, 0.3333, 0.1707], ["C", 0.3333, 0.6667, 0.1707], ["C", 0.3333, 0.1667, 0.1707], ["C", 0.5, 0.5, 0.1707], ["C", 0.6667, 0.8333, 0.1707], ["C", 0.5, 1.0, 0.1707], ["C", 0.6667, 0.3333, 0.1707], ["C", 0.8333, 0.6667, 0.1707], ["C", 0.8333, 0.1667, 0.1707], ["Si", 1.0, 0.5, 0.2102], ["Si", 0.1667, 0.8333, 0.2102], ["Si", 0.0, 0.0, 0.2102], ["Si", 0.1667, 0.3333, 0.2102], ["Si", 0.3333, 0.6667, 0.2102], ["Si", 0.3333, 0.1667, 0.2102], ["Si", 0.5, 0.5, 0.2102], ["Si", 0.6667, 0.8333, 0.2102], ["Si", 0.5, 1.0, 0.2102], ["Si", 0.6667, 0.3333, 0.2102], ["Si", 0.8333, 0.6667, 0.2102], ["Si", 0.8333, 0.1667, 0.2102], ["C", 0.1667, 0.6667, 0.2234], ["C", 0.3333, 0.0, 0.2234], ["C", 0.1667, 0.1667, 0.2234], ["C", 0.3333, 0.5, 0.2234], ["C", 0.5, 0.8333, 0.2234], ["C", 0.5, 0.3333, 0.2234], ["C", 0.6667, 0.6667, 0.2234], ["C", 0.8333, 0.0, 0.2234], ["C", 0.6667, 0.1667, 0.2234], ["C", 0.8333, 0.5, 0.2234], ["C", 0.0, 0.8333, 0.2234], ["C", 0.0, 0.3333, 0.2234], ["H", 0.1667, 0.6667, 0.2457], ["H", 0.3333, 0.0, 0.2457], ["H", 0.1667, 0.1667, 0.2457], ["H", 0.3333, 0.5, 0.2457], ["H", 0.5, 0.8333, 0.2457], ["H", 0.5, 0.3333, 0.2457], ["H", 0.6667, 0.6667, 0.2457], ["H", 0.8333, 0.0, 0.2457], ["H", 0.6667, 0.1667, 0.2457], ["H", 0.8333, 0.5, 0.2457], ["H", 0.0, 0.8333, 0.2457], ["H", 0.0, 0.3333, 0.2457], ["O", 0.2237, 0.3762, 0.7396], ["Si", 0.5133, 0.2467, 0.627], ["Si", 0.9425, 0.5176, 0.8557], ["O", 0.5307, 0.3784, 0.7752], ["Ge", 0.1521, 0.2885, 0.7076], ["O", 0.4942, 0.9834, 0.6049], ["O", 0.3409, 0.6198, 0.8125], ["O", 0.9154, 0.9373, 0.9013], ["O", 0.7334, 0.4735, 0.906], ["O", 0.3232, 0.6258, 0.6991], ["O", 0.1824, 0.353, 0.6042], ["Ge", 0.1846, 0.6646, 0.622], ["O", 0.0119, 0.1383, 0.8602], ["O", 0.279, 0.4512, 0.8592], ["Si", 0.4269, 0.0021, 0.7863], ["Ge", 0.0912, 0.7712, 0.9008], ["Ge", 0.064, 0.8374, 0.6878], ["O", 0.6256, 0.6706, 0.6477], ["O", 0.0041, 0.5412, 0.8234], ["Si", 0.9521, 0.4049, 0.8029], ["O", 0.891, 0.7756, 0.7021], ["O", 0.6507, 0.8189, 0.9673], ["O", 0.5742, 0.8962, 0.6534], ["O", 0.8966, 0.2547, 0.8193], ["O", 0.1351, 0.5103, 0.6479], ["Ge", 0.4533, 0.9452, 0.6399], ["O", 0.8317, 0.9379, 0.6512], ["O", 0.3115, 0.6705, 0.9674], ["O", 0.3635, 0.4027, 0.9174], ["O", 0.306, 0.1594, 0.749], ["O", 0.9731, 0.9871, 0.9642], ["Si", 0.6265, 0.1329, 0.8883], ["O", 0.54, 0.097, 0.7616], ["Ge", 0.5796, 0.0751, 0.7276], ["O", 0.1898, 0.7063, 0.92], ["O", 0.7005, 0.2201, 0.9163], ["O", 0.5341, 0.4579, 0.8689], ["O", 0.9638, 0.735, 0.9266], ["O", 0.1453, 0.7928, 0.6058], ["O", 0.6735, 0.3013, 0.9654], ["Ge", 0.7833, 0.6137, 0.93], ["O", 0.0971, 0.1674, 0.9214], ["Si", 0.6231, 0.5516, 0.6264], ["Ge", 0.9076, 0.2176, 0.8558], ["Ge", 0.9064, 0.0189, 0.9327], ["O", 0.2908, 0.8436, 0.7754], ["O", 0.165, 0.9467, 0.8893], ["O", 0.295, 0.7213, 0.8689], ["O", 0.7677, 0.1478, 0.7267], ["Si", 0.9987, 0.025, 0.642], ["O", 0.7809, 0.613, 0.9666], ["O", 0.4392, 0.7098, 0.921], ["O", 0.0129, 0.0068, 0.6085], ["Si", 0.6719, 0.8363, 0.6392], ["O", 0.9661, 0.3921, 0.87], ["O", 0.6683, 0.8408, 0.6056], ["O", 0.6493, 0.2998, 0.6054], ["Ge", 0.0399, 0.3226, 0.6257], ["O", 0.5683, 0.4001, 0.6436], ["O", 0.0612, 0.666, 0.6864], ["O", 0.9715, 0.1506, 0.7683], ["O", 0.1698, 0.3429, 0.9662], ["Ge", 0.1544, 0.5677, 0.6843], ["O", 0.5402, 0.7457, 0.8636], ["Ge", 0.7153, 0.4747, 0.7742], ["Ge", 0.1375, 0.312, 0.7717], ["O", 0.0297, 0.5367, 0.9657], ["O", 0.2598, 0.2849, 0.7917], ["O", 0.7298, 0.1089, 0.8665], ["O", 0.6708, 0.6798, 0.9204], ["O", 0.3309, 0.6692, 0.6043], ["O", 0.487, 0.1195, 0.6494], ["O", 0.8724, 0.2014, 0.608], ["Ge", 0.5467, 0.6788, 0.9439], ["O", 0.067, 0.3847, 0.6954], ["O", 0.7814, 0.8903, 0.7451], ["O", 0.5089, 0.169, 0.7089], ["O", 0.8202, 0.4001, 0.7822], ["O", 0.7492, 0.0233, 0.929], ["O", 0.4811, 0.5211, 0.9654], ["Ge", 0.2519, 0.2804, 0.9431], ["O", 0.5704, 0.235, 0.8744], ["O", 0.5032, 0.8995, 0.7149], ["O", 0.0049, 0.1109, 0.7115], ["O", 0.3797, 0.1142, 0.7988], ["Ge", 0.4619, 0.7235, 0.7231], ["O", 0.1786, 0.8235, 0.9668], ["Si", 0.175, 0.6811, 0.9534], ["O", 0.078, 0.9489, 0.6591], ["Ge", 0.3303, 0.1366, 0.7136], ["O", 0.7776, 0.6236, 0.6083], ["O", 0.3196, 0.1872, 0.9629], ["O", 0.0254, 0.4997, 0.6053], ["Ge", 0.4572, 0.8016, 0.8902], ["O", 0.5053, 0.9282, 0.8042], ["Ge", 0.356, 0.3745, 0.8808], ["Si", 0.6513, 0.4098, 0.8765], ["O", 0.5314, 0.0108, 0.9654], ["O", 0.2664, 0.1926, 0.8747], ["O", 0.2849, 0.7961, 0.6497], ["Ge", 0.6938, 0.1494, 0.9492], ["O", 0.8522, 0.1941, 0.9687], ["O", 0.0158, 0.6677, 0.8713], ["O", 0.5863, 0.6658, 0.7141], ["O", 0.2137, 0.95, 0.7083], ["Ge", 0.8765, 0.0754, 0.7376], ["Ge", 0.3854, 0.7549, 0.7884], ["Ge", 0.7616, 0.7378, 0.7276], ["O", 0.7819, 0.6193, 0.7516], ["Ge", 0.0885, 0.0659, 0.8866], ["O", 0.2884, 0.2534, 0.6945], ["Ge", 0.3654, 0.6316, 0.8491], ["Si", 0.3677, 0.2326, 0.7792], ["O", 0.0866, 0.4366, 0.7823], ["O", 0.4331, 0.6887, 0.759], ["O", 0.7719, 0.467, 0.8515], ["O", 0.4961, 0.5081, 0.6036], ["O", 0.3665, 0.185, 0.6075], ["O", 0.4907, 0.9749, 0.8953], ["O", 0.0537, 0.1978, 0.6493]]}, "definitions": "The barrier for holes is the channel's valence edge less the insulator's, and that for electrons is the insulator's conduction edge less the channel's. By our own rule, the glass's valence edge passes over one filled level for every 20 anions, which in oxides usually puts it 0.2 to 0.7 eV under the highest, and with nitrogen can put it further. Its conduction edge passes over up to as many empty levels that are spread over fewer than ten atoms.", "run_times": ["r²SCAN and HSE06 on the channel's crystal (8 atoms): 8 s on 16 vCPUs (Intel Xeon).", "melt, quench and vibrations of the glass with PET-MAD, 6 runs (111 atoms): 1,515 to 1,641 s each on 4 vCPUs (AMD EPYC).", "r²SCAN relaxation of the glass in the DFT code, 6 runs (111 atoms): 100 to 684 s each on 16 vCPUs (AMD EPYC).", "levels of the glass in the DFT code, once with HSE06 and twice with dielectric-dependent PBE0, 6 runs (111 atoms): 326 to 715 s each on 16 vCPUs (AMD EPYC, Intel Xeon).", "melt and quench of the insulator on the channel with PET-MAD, 10 runs (288 atoms): 1,111 to 2,542 s each on 16 vCPUs (AMD EPYC).", "r²SCAN relaxation of the stack in the DFT code, 10 runs (384 atoms): 179 to 761 s each on 16 vCPUs (AMD EPYC, Intel Xeon)."]}